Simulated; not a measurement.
{"material": "amorphous Si oxynitride with 85% N", "nominal_atomic_percent": {"N": 49.64, "O": 8.76, "Si": 41.61}, "how_its_cells_were_made": "The learned potential PET-MAD-S 1.6 cooled 6 melts of about 100 atoms (starting temperature 3700 to 4200 K) at 81 to 92 K/ps, with its pressure corrected to DFT's, to 45% of their starting temperature, and then to 300 K in a few ps. VASP, in r²SCAN+rVV10 without spin, then relaxed each glass's atoms and volume at 0 K. Springs kept the hot anions from pairing. So fast a quench leaves more disorder than a real glass has, and the composition may really crystallise or unmix.", "cell": "Number 6 of 6. One cell's values scatter about the glass's.", "atoms_in_the_cell": {"N": 50, "O": 9, "Si": 42}, "structure": {"method": "A learned potential's quench, last relaxed in r²SCAN+rVV10 by our DFT code.", "cubic_cell_side_angstrom": 10.403, "positions_angstrom": {"N": [[6.16, 6.12, 3.23], [6.42, 2.3, 5.99], [0.34, 7.63, 4.88], [1.21, 5.66, 3.14], [10.3, 0.87, 9.15], [9.55, 4.25, 2.37], [3.64, 2.36, 5.68], [1.76, 8.43, 2.74], [5.28, 10.37, 4.61], [1.12, 10.29, 1.15], [3.81, 1.93, 8.54], [4.9, 3.08, 0.58], [8.63, 5.46, 9.22], [7.0, 4.62, 0.96], [3.17, 8.67, 5.39], [7.59, 2.1, 1.32], [1.47, 1.6, 6.71], [9.22, 3.34, 10.17], [10.38, 8.54, 9.59], [8.68, 9.91, 0.86], [2.51, 5.96, 5.57], [5.09, 8.25, 9.8], [2.09, 9.72, 8.17], [3.35, 5.43, 9.52], [1.76, 7.01, 7.88], [7.66, 8.96, 8.83], [3.58, 10.36, 10.33], [6.52, 6.52, 8.13], [6.17, 0.79, 9.67], [9.86, 9.76, 3.43], [3.91, 9.35, 2.57], [1.9, 0.48, 3.93], [4.66, 10.34, 7.06], [9.55, 7.32, 2.22], [1.42, 3.19, 4.13], [2.49, 7.91, 0.09], [10.03, 9.61, 7.02], [6.24, 3.29, 3.4], [7.18, 8.69, 3.13], [7.17, 7.32, 0.68], [7.91, 4.68, 6.75], [3.79, 4.49, 3.9], [4.64, 5.99, 1.05], [6.04, 10.26, 1.48], [10.14, 1.88, 2.44], [8.81, 3.23, 4.69], [5.31, 4.92, 5.97], [5.89, 7.73, 5.51], [9.19, 7.26, 7.25], [6.42, 3.45, 8.7]], "O": [[0.4, 5.6, 0.46], [10.37, 5.08, 5.56], [0.84, 4.48, 8.6], [8.2, 6.23, 4.7], [2.61, 4.04, 1.49], [2.86, 4.17, 7.21], [4.16, 7.21, 7.27], [7.71, 0.9, 4.01], [8.29, 8.83, 5.28]], "Si": [[2.32, 4.32, 3.06], [5.49, 9.75, 2.96], [0.2, 8.23, 3.25], [10.26, 10.13, 10.36], [0.59, 0.44, 2.68], [3.92, 7.01, 10.26], [8.29, 9.81, 3.99], [5.3, 2.27, 9.47], [9.17, 2.84, 1.37], [2.57, 9.26, 1.22], [3.54, 4.56, 5.62], [5.05, 1.2, 5.87], [6.29, 6.09, 1.48], [5.56, 6.6, 6.75], [3.87, 4.52, 0.53], [9.68, 8.3, 6.02], [2.85, 2.46, 7.28], [10.15, 3.17, 3.58], [0.66, 0.36, 7.77], [8.79, 4.83, 5.34], [6.32, 3.19, 1.63], [7.32, 2.4, 4.48], [6.55, 3.7, 7.0], [6.99, 7.28, 4.24], [2.73, 7.4, 6.47], [7.33, 0.57, 0.6], [8.14, 6.07, 7.76], [1.58, 8.28, 9.07], [2.71, 9.28, 3.84], [9.19, 8.69, 8.33], [4.81, 9.14, 5.78], [7.68, 4.17, 9.83], [10.09, 4.72, 9.7], [5.16, 9.92, 0.03], [8.25, 8.32, 1.53], [10.3, 5.75, 1.99], [5.46, 4.74, 3.97], [1.01, 6.07, 4.79], [2.15, 5.38, 8.35], [6.69, 7.79, 9.39], [2.03, 1.78, 5.01], [3.53, 0.13, 8.58]]}}, "density": {"method": "The volume that VASP's r²SCAN+rVV10 gave after the learned potential's quench.", "known_error": "It was 4% from the measured density (root mean square) in 45 oxide glasses and dense films.", "g_per_cm3": 2.98}, "thermal_conductivity": {"method": "Calculated by the harmonic theory of Allen and Feldman, in r²SCAN+rVV10 without spin, by our plane-wave PAW DFT code. That relaxed the cell's atoms again at its volume, to 0.003 eV/Å, and found its force constants by perturbation theory, at 500 eV and Γ. They were interpolated to 4×4×4 wavevectors, with the long-ranged forces of the Born charges. A mode's diffusivity sums its couplings to the others by the heat flux, and we gave that sum's delta function a Gaussian's standard deviation of 1.8 meV, which is four spacings of the lower half of the modes. The modes have Bose–Einstein statistics, and the structure is frozen at every temperature. Anharmonicity, the long free paths of sound waves, any electrons' heat and a film's interfaces are left out.", "known_error": "It usually reads low, and it failed its check on films. For about 55 bulk oxide glasses at room temperature, it gave a median 0.8 of the measured value, and 0.65 to 1.1 for eight in ten. About a quarter of those were measured as diffusivities, which we multiplied by our own heat capacities. For 19 oxide and nitride films the median was 0.8 too, but that range was 0.5 to 1.6, and it predicted the changes between one laboratory's films no better than assuming none. In–Zn and In–Ga–Zn oxides read 0.45 to 0.75, and no oxide of Hf or Zr could be checked. Other temperatures are nearly unchecked, and the cold values can be much lower still, as Si₃N₄'s was at 100 K.", "cautions": ["Some of these results are doubtful; see the notes after them."], "at_300_k_w_per_m_k": 1.33, "along_x_y_and_z_at_300_k_w_per_m_k": [1.38, 1.27, 1.34], "by_temperature_w_per_m_k": {"100 K": 0.47, "150 K": 0.774, "200 K": 1.01, "250 K": 1.19, "300 K": 1.33, "400 K": 1.52, "500 K": 1.63, "600 K": 1.71}, "notes_on_the_results": {"cautions": ["In this cell, halving or doubling the Gaussian changes the value at 100 K by 14%."]}}, "dielectric_response": {"method": "Perturbation theory in r²SCAN+rVV10 by our DFT code, on a shifted 2×2×2 mesh, with the ions' part from the harmonic modes at Γ. One soft mode can dominate that part in a cell.", "known_error": "These weren't themselves checked against measurements. In 356 oxide cells both constants were a median 2% above those of a method in VASP, whose static constant erred by about 25% against measured oxides. That one was 1.6 to 1.8 times too high for five of nine films with much La or Zr, and only 0.4 to 0.6 of the four highest measured constants, those of Nb₂O₅, SrTa₂O₆, LaLuO₃ and a bismuth borate.", "electronic_dielectric_constant": 3.9, "static_dielectric_constant": 8.54, "mean_born_charges_e": {"N": -2.4, "O": -2.04, "Si": 3.29}}, "run_times": ["r²SCAN+rVV10 relaxation, perturbation theory with a field and Allen–Feldman sums in our DFT code (101 atoms): 378 s on 16 vCPUs (AMD EPYC)."]}